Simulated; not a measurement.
{"formula": "Tl4Tb3YS8", "space_group": "R-3m", "property": "effective masses", "method": {"name": "r²SCAN+rVV10 without spin–orbit coupling or phonons, as the bare bands' conductivity masses, averaged over each edge's carriers at 300 K", "program": "Our DFT code and BoltzTraP2 26.3.1", "known_error": "We have no test with 4f electrons in the core, and in our tests against HSE06 with spin–orbit coupling, r²SCAN's mean masses were 8% off for the electrons of 12 semiconductors and 13% off for the holes of nine, which were mostly too light."}, "notes": ["A carrier's mass is the harmonic mean over directions.", "The distance to the next band is the least at one k-point, among the states within 0.1 eV of the edge.", "Spin–orbit coupling on its heavy atoms can change the masses markedly.", "Real 4f levels, which are left out, can lie within the gap, and then take the place of a band edge.", "The calculated cell is nearly 4 copies of a smaller one. That folds the bands, so the next band can be the same one, brought from another wavevector.", "The remaining notes are on the crystal's structure and ground state.", "Tb is calculated as trivalent, with its 4f electrons held in the core, so their moment and levels are left out. Its PAW file is pslibrary's, regenerated with an added f projector that was set by agreement with VASP.", "The gap in r²SCAN+rVV10 is typically 20 to 30% too narrow, by our tests.", "With spin–orbit coupling a gap in r²SCAN+rVV10 is usually too narrow, so it needn't be nearer the real one than the gap without.", "The ground state's values with spin–orbit coupling are our DFT code's without it, plus the changes that VASP finds in r²SCAN, since our DFT code can't add it with our PAW files that hold 4f electrons in the core."], "caution": "The crystal's structure or ground state is in some doubt; see the notes after the results.", "structure": {"cell": {"a": 8.006, "c": 22.367}, "sites": [["Tl", "3a", 0, 0, 0], ["Tl", "9e", 0.5, 0, 0], ["Tb", "9d", 0.5, 0, 0.5], ["Y", "3b", 0, 0, 0.5], ["S", "6c", 0, 0, 0.2337], ["S", "18h", 0.1663, 0.8337, 0.5669]], "relaxed_in": "r²SCAN+rVV10", "starting_structure": "a calculated one from the Alexandria database"}, "values": {"electron_mass_mₑ": 1.1, "electron_masses_by_direction_mₑ": {"in the ab plane": 1.3, "along c": 0.8}, "electron_density_of_states_mass_mₑ": 2.3, "effective_density_of_conduction_states_at_300_K_per_cm3": 8.8e+19, "distance_to_the_next_conduction_band_eV": 0.0, "hole_mass_mₑ": 0.36, "hole_masses_by_direction_mₑ": {"in the ab plane": 0.59, "along c": 0.2}, "hole_density_of_states_mass_mₑ": 0.4, "effective_density_of_valence_states_at_300_K_per_cm3": 6.3e+18, "distance_to_the_next_valence_band_eV": 0.78}, "ground_state": {"method": "r²SCAN+rVV10", "program": "our DFT code", "energy_above_hull_meV_per_atom": 0, "magnetic_order_without_4f_moments": "none"}, "notes_on_the_results": {"notes": ["Two bands meet at the conduction bottom, to within 5 meV.", "The remaining notes are on the crystal's structure and ground state.", "The ground state's band edges weren't searched for again with spin–orbit coupling, so its gap with that may be too wide."]}, "run_times": {"this_property": ["Our DFT code, r²SCAN+rVV10 single point with band energies, 6 runs (16 atoms, 25 k-points): from 8 s (bands at 85 k-points) to 58 s (bands at 320 k-points) on 16 vCPUs, summing to 2.5 min.", "BoltzTraP2, band interpolation and Boltzmann transport (16 atoms, 7 bands, 407 irreducible k-points): 15 s on 4 vCPUs (AMD EPYC).", "Together these used 41 vCPU-minutes."]}}